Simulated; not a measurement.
{"formula": "Hf3GeO8", "space_group": "P-43m", "property": "point defect", "of": {"defect": "Al on Ge's site"}, "method": {"name": "HSE06 supercell at one k-point, with the atoms held where r²SCAN left them after a search in PBEsol, and corrected for its size", "program": "VASP 6.6.1, with our DFT code for the band gap and the permittivities, and pydefect 0.10.1 for the correction", "known_error": "Only two deep acceptors' levels were checked, which were 0.06 and 0.13 eV deeper than measured; it binds localised holes less deeply than our study in r²SCAN, by up to 2 eV in the widest gaps."}, "notes": ["Charges from +1 to −1 were calculated, in a supercell of 96 atoms whose images lie 10.1 Å apart. There, at one mean-value k-point, away from Γ, VASP relaxed twelve defect structures with PBEsol, and then, with r²SCAN, the best at each charge that the defect held. A relaxation stops, often at its first step in the second functional, once it is predicted to gain under 4 meV more in the first or 8 meV in the second, and that gain is counted. One that runs out of steps may have up to 50 meV left. The size correction (after Kumagai and Oba) uses a static permittivity of 19.7.", "VASP then ran HSE06 on four of the defect's structures and on the perfect cell, with the atoms held. Those are the states that were stable in r²SCAN or might become so, and the hybrid hasn't tested any other charge. The valence-band top is the perfect cell's highest level, moved by r²SCAN's step from its k-point to the true top, and the gap of 6.1 eV is HSE06's by our DFT code. These values leave out spin–orbit coupling, which hardly changes the ground state's gap.", "This Al has no valence electron left to give once the defect's charge is −1, so at +1 the further holes are on the host's atoms. Only the nearest neighbours are listed, so longer bonds may be left out.", "The remaining notes are on the crystal's structure and ground state.", "The gap in r²SCAN is typically 20 to 30% too narrow, by our tests."], "caution": "Some of these results are doubtful; see the notes after them.", "values": {"host_band_gap_eV": 6.1, "stable_charges": [1, -1], "transition_levels": [{"charges": "+1/-1", "above_valence_band_eV": 1.07, "below_conduction_band_eV": 5.03}]}, "structure": {"cell": {"a": 5.036}, "sites": [["Hf", "3c", 0, 0.5, 0.5], ["Ge", "1a", 0, 0, 0], ["O", "4e", 0.2043, 0.2043, 0.2043], ["O", "4e", 0.6997, 0.6997, 0.6997]], "relaxed_in": "r²SCAN", "starting_structure": "a calculated one from the Alexandria database"}, "ground_state": {"method": "r²SCAN", "program": "our DFT code", "energy_above_hull_meV_per_atom": 13, "magnetic_order": "none"}, "notes_on_the_results": {"notes": ["As the Fermi level rises through the gap, the defect's charge goes from +1 to −1. (+1/−1) lies 1.07 eV above the valence-band top and 5.03 eV below the conduction-band bottom. It takes more than one electron at once (negative U), and there the charge 0 lies 0.30 eV higher.", "Counting from the valence-band top, the study from r²SCAN's energies, in the same gap, has (+1/0) at 0.85 eV; (0/−1) at 1.00 eV. That study's energy at a charge of 0 isn't plain r²SCAN's, whose self-interaction tends to spread a carrier. The trapped hole's energy is taken from its orbital, as calculated in the same structure without that carrier.", "At a charge of −1, it has 4 O at 1.80 Å, where Ge had 4 O at 1.78 Å. At a charge of +1, it has 5 O at 1.78 to 2.05 Å, where Ge had 4 O at 1.78 Å, and lies 0.5 Å off the site, and one O atom has moved 1.0 Å off its site, and two O have formed a bond of 1.51 Å.", "At a charge of +1, HSE06 leaves a force of 1.1 eV/Å, net of any in the perfect cell, on an atom, so that state might gain up to some tenths of an eV by relaxing. With self-interaction taken out, the study in r²SCAN traps a hole 1.00 eV from the valence-band top, at a charge of 0. Methods can differ by half an eV or more on such a carrier, even on one structure.", "HSE06 often makes so wide a gap too narrow, by a few tenths of an eV or, in the widest, by over 2 eV, so levels may lie further from one edge or both than is given, and one just inside the true gap may be missed.", "Another form of this crystal is 1 meV per atom lower, so this one may be unstable to a distortion that this supercell can't hold."]}, "run_times": {"this_property": ["Our DFT code, r²SCAN single point (12 atoms, 5×5×5 k-mesh): 7 s on 4 vCPUs (AMD EPYC).", "Our DFT code, HSE06 single point with band energies (12 atoms, 54 k-points, bands at 1 k-point): 20 s on 16 vCPUs (AMD EPYC).", "Our DFT code, r²SCAN single point with band energies (12 atoms, 128 k-points, bands at 4 k-points): 7 s on 4 vCPUs (AMD EPYC).", "Our DFT code, r²SCAN DFPT Γ-point phonons, permittivity and Born charges with their ground state (12 atoms, 5×5×5 k-mesh, further k-points of its own for the field's response): 22 s on 16 vCPUs (AMD EPYC).", "pydefect, finite-size charge corrections, 17 runs: 2 to 6 s each on 4 vCPUs, summing to 55 s.", "Its runs, timed or not, include those on the perfect crystal, and the semilocal search for the defect's structures."]}}